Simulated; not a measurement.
{"formula": "Bi2Se2S", "space_group": "R3m", "property": "point defect", "of": {"defect": "Sm on Bi's site", "site": ["Bi", "3a", 0, 0, 0.1981]}, "method": {"name": "HSE06 supercell at one k-point, with the atoms held where r²SCAN+rVV10 left them after a search in PBEsol, and corrected for its size, with the 4f electrons of Sm held in the core, as many as Sm³⁺ has", "program": "VASP 6.6.1, with our DFT code for the band gap and the permittivities, and pydefect 0.10.1 for the correction", "known_error": "This sort of defect wasn't checked systematically, but donors' levels deeper than 0.1 eV were 0.3 eV from measured ones on average, and anion vacancies' 0.5 eV; any level at which the 4f shell of Sm gains or loses an electron is missing, and so is any charge that needs one."}, "notes": ["Charges from +2 to −2 were calculated, in a supercell of 50 atoms whose images lie 10.9 Å apart. There, at one mean-value k-point, away from Γ, VASP relaxed 18 defect structures with PBEsol, and then, with r²SCAN+rVV10, the best at each charge that the defect held. A relaxation stops, often at its first step in the second functional, once it is predicted to gain under 4 meV more in the first or 8 meV in the second, and that gain is counted. One that runs out of steps may have up to 50 meV left. The size correction (after Kumagai and Oba) uses a static permittivity of 13 to 83 by axis. Of two sites it is on the one that is lowest at a charge of 0, by 0.39 eV in PBEsol. Its other charges were started only there, and on another site its levels may differ.", "The 4f electrons of Sm are held in the core, so any band edge, level or trapping that they would bring is left out.", "An electron that might trap itself beside it wasn't sought. Only the nearest neighbours are listed, so longer bonds may be left out.", "The remaining notes are on the crystal's structure and ground state.", "The ground state's two gaps alone don't show whether spin–orbit coupling has inverted the bands.", "Without spin–orbit coupling, the gap in r²SCAN+rVV10 of a compound of Pb, Bi or Po can be far wider than the real one, as it is in PbTe and Bi₂Te₃.", "With spin–orbit coupling a gap in r²SCAN+rVV10 is usually too narrow, unless the bands are inverted, so it needn't be nearer the real one than the gap without."], "structure": {"cell": {"a": 4.104, "c": 28.899}, "sites": [["Bi", "3a", 0, 0, 0], ["Bi", "3a", 0, 0, 0.1981], ["Se", "3a", 0, 0, 0.3876], ["Se", "3a", 0, 0, 0.5985], ["S", "3a", 0, 0, 0.8168]], "relaxed_in": "r²SCAN+rVV10", "starting_structure": "a calculated one from the Open Quantum Materials Database"}, "values": {"host_band_gap_eV": 1.11, "stable_charges": [0], "transition_levels": []}, "ground_state": {"method": "r²SCAN+rVV10", "program": "our DFT code", "energy_above_hull_meV_per_atom": 23, "magnetic_order": "none"}, "notes_on_the_results": {"notes": ["VASP then ran HSE06 on two of the defect's structures and on the perfect cell, with the atoms held. Those are the states that were stable in r²SCAN or might become so, and the hybrid hasn't tested any other charge. The valence-band top is the perfect cell's highest level, moved by r²SCAN's step from its k-point to the true top, and the gap of 1.1 eV is HSE06's by our DFT code. These values leave out spin–orbit coupling, which narrows the ground state's gap by 0.65 eV.", "The defect is neutral at every Fermi level, with no level found in the gap. No positive state was found to be stable in the gap (though the crossing (+2/0) lies only 0.01 eV inside the valence band). No negative state was found to be stable in the gap.", "Counting from the valence-band top, the study from r²SCAN+rVV10's energies, in the same gap, has no level in the gap.", "At a charge of 0, it has 3 S at 2.77 Å and 3 Se at 3.01 Å, where Bi had 3 S at 2.75 Å and 3 Se at 3.06 Å.", "The remaining notes are on the crystal's structure and ground state.", "The crystal lies 23 meV per atom above another structure of this formula, one built by analogy with a form of Bi₂Te₂S, in space group R-3m."]}, "run_times": {"this_property": ["Our DFT code, r²SCAN single point, 2 runs (5 atoms): 7 s (100 k-points) and 9 s (338 k-points) on 4 vCPUs (AMD EPYC).", "Our DFT code, r²SCAN single point with band energies, 2 runs (5 atoms, 200 k-points): 10 s (bands at 7 k-points) and 19 s (bands at 104 k-points) on 4 vCPUs (AMD EPYC).", "Our DFT code, HSE06 single point with band energies (5 atoms, 121 k-points, bands at 5 k-points): 90 s on 16 vCPUs (AMD EPYC).", "Our DFT code, r²SCAN single point with band energies (5 atoms, 144 k-points, bands at 4 k-points): 7 s on 4 vCPUs (AMD EPYC).", "Our DFT code, r²SCAN DFPT Γ-point phonons, permittivity and Born charges with their ground state (5 atoms, 200 k-points, 675-point k-mesh for the density and further k-points of its own for the field's response): 69 s on 16 vCPUs (AMD EPYC).", "pydefect, finite-size charge corrections, 16 runs: 2 to 3 s each on 4 vCPUs (AMD EPYC), summing to 38 s.", "Its runs, timed or not, include those on the perfect crystal, and the semilocal search for the defect's structures."]}}